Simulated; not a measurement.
{"material": "amorphous C₆₂Si₃₈ at 2.567 g/cm³", "nominal_atomic_percent": {"C": 62.0, "Si": 38.0}, "how_its_cells_were_made": "Learned potentials (NEPs) cooled 6 melts of about 100 atoms (starting temperature 3700 to 4200 K) at 8.1 to 34 K/ps, at the stated density. Of several coolings of each, the amorphous one of lowest energy was annealed by the learned potential PET-MAD. The amorphous ones were 4 from NEP89 and 1 from the NEP fitted to PBEsol. VASP, in r²SCAN+rVV10 without spin, then relaxed each glass's atoms at 0 K. Springs hindered gas molecules from forming while it was hot. The density is an input. So fast a quench leaves far more dangling bonds than a real film has, and the composition may really crystallise or unmix.", "remarks": ["Some of these results are doubtful; see the notes after them."], "cell": "Number 3 of 5. One cell's values scatter about the glass's.", "atoms_in_the_cell": {"C": 62, "Si": 38}, "structure": {"method": "A learned potential's quench, last relaxed in r²SCAN+rVV10 by our DFT code.", "cubic_cell_side_angstrom": 10.544, "positions_angstrom": {"C": [[1.75, 10.08, 6.63], [3.09, 0.15, 10.51], [4.31, 6.77, 7.9], [1.45, 10.18, 3.73], [2.25, 2.74, 1.61], [6.57, 9.64, 2.95], [5.14, 5.64, 5.18], [9.87, 9.64, 10.04], [3.58, 9.45, 0.71], [4.93, 9.54, 1.07], [5.41, 9.04, 2.31], [7.91, 1.31, 5.88], [9.54, 6.69, 0.7], [8.04, 5.41, 5.75], [8.82, 2.36, 3.44], [0.49, 10.32, 7.52], [1.83, 6.22, 2.28], [1.53, 7.19, 5.33], [6.17, 10.39, 8.57], [9.61, 5.4, 5.69], [5.68, 8.04, 4.4], [8.12, 9.02, 7.17], [2.04, 0.88, 4.1], [4.63, 8.14, 7.36], [7.34, 8.63, 10.54], [2.08, 4.07, 4.56], [0.8, 9.54, 10.45], [6.83, 7.72, 9.63], [4.96, 1.69, 2.32], [7.14, 4.43, 6.27], [3.24, 0.11, 8.94], [0.09, 7.1, 8.25], [4.36, 2.02, 3.55], [7.01, 1.54, 4.86], [2.67, 8.35, 0.94], [9.99, 2.37, 0.45], [9.1, 4.47, 8.82], [5.72, 4.53, 5.88], [6.04, 6.7, 5.0], [1.42, 8.32, 0.16], [1.24, 4.91, 10.22], [6.85, 8.95, 4.13], [7.56, 1.8, 3.59], [2.81, 7.3, 1.95], [4.93, 3.28, 0.03], [7.42, 6.61, 5.31], [9.62, 2.55, 4.6], [3.71, 7.29, 3.03], [8.67, 1.52, 8.43], [1.54, 0.27, 0.04], [4.46, 4.12, 9.36], [4.48, 0.36, 6.14], [6.88, 6.3, 9.66], [10.43, 4.45, 2.57], [9.25, 1.82, 5.74], [4.81, 3.38, 6.24], [0.91, 2.57, 8.23], [7.31, 1.04, 0.55], [4.84, 8.07, 3.18], [1.68, 3.75, 7.64], [7.62, 4.03, 0.98], [3.06, 6.21, 7.98]], "Si": [[10.15, 5.4, 7.53], [6.37, 10.16, 10.4], [5.2, 1.78, 5.18], [2.75, 5.99, 4.16], [0.52, 6.72, 10.11], [2.04, 8.99, 5.07], [9.0, 8.51, 0.77], [7.77, 3.32, 7.98], [8.29, 5.42, 10.41], [9.83, 8.93, 8.17], [2.68, 0.97, 5.85], [10.16, 1.49, 7.32], [10.51, 10.25, 2.66], [2.8, 3.37, 6.16], [10.44, 6.31, 2.4], [5.4, 5.68, 8.93], [1.5, 4.51, 1.5], [3.81, 1.96, 0.85], [0.0, 3.52, 9.61], [2.63, 4.69, 8.93], [1.71, 7.22, 7.28], [6.35, 8.64, 8.05], [9.0, 0.97, 10.2], [0.14, 4.09, 4.44], [5.74, 4.22, 1.69], [0.83, 1.49, 1.28], [1.54, 0.84, 8.77], [6.74, 2.72, 10.53], [6.67, 0.9, 2.3], [7.65, 0.32, 7.5], [10.23, 7.02, 4.77], [2.9, 9.14, 7.86], [5.21, 2.98, 8.02], [4.4, 9.03, 5.65], [2.57, 2.54, 3.44], [8.26, 8.32, 5.36], [4.71, 0.72, 7.99], [9.15, 3.31, 1.86]]}}, "density": {"method": "It's an input.", "g_per_cm3": 2.57}, "pressure": {"method": "The static pressure at that density, in r²SCAN+rVV10 by our DFT code.", "known_error": "It was within 1.5 GPa of VASP's in 19 films. It depends on the quench, and isn't a prediction of a deposited film's stress.", "gpa": -5.0}, "thermal_conductivity": {"method": "Calculated by the harmonic theory of Allen and Feldman, in r²SCAN+rVV10 without spin, by our plane-wave PAW DFT code. That relaxed the cell's atoms again at its volume, to 0.003 eV/Å, and found its force constants by perturbation theory, at 500 eV and the k-point (¼, ¼, ¼). They were interpolated to 4×4×4 wavevectors. The long-ranged forces of the Born charges are left out in this cell, where the filled and empty levels at that k-point, which may be a defect's, lie within 0.5 eV, and the levels there are smeared by 0.05 eV. A mode's diffusivity sums its couplings to the others by the heat flux, and we gave that sum's delta function a Gaussian's standard deviation of 1.9 meV, which is four spacings of the lower half of the modes. The modes have Bose–Einstein statistics, and the structure is frozen at every temperature. Anharmonicity, the long free paths of sound waves, any electrons' heat and a film's interfaces are left out.", "known_error": "It failed its check, and can read far too low. For 17 films of silicon nitride, silicon and carbon at room temperature, it gave a median 0.7 of the measured value, and 0.4 to 1.0 for eight in ten. It told them apart no better than one constant does. Hydrogenated silicon came out at a third of the measured value, and a bulk diamond-like carbon at under a tenth. Three carbon films read 0.8 to 1.5 at room temperature, and 0.4 to 0.9 at 100 K.", "cautions": ["Some of these results are doubtful; see the notes after them."], "at_300_k_w_per_m_k": 1.15, "along_x_y_and_z_at_300_k_w_per_m_k": [1.17, 1.17, 1.1], "by_temperature_w_per_m_k": {"100 K": 0.46, "150 K": 0.732, "200 K": 0.925, "250 K": 1.06, "300 K": 1.15, "400 K": 1.26, "500 K": 1.32, "600 K": 1.35}, "notes_on_the_results": {"cautions": ["In this cell, halving or doubling the Gaussian changes the value at 100 K by 17%."]}}, "notes_on_the_results": {"remarks": ["1 of the 6 melts ended with crystallites or stacked layers, and is left out."]}, "run_times": ["r²SCAN+rVV10 relaxation, perturbation theory and Allen–Feldman sums in our DFT code (100 atoms): 421 s on 16 vCPUs (AMD EPYC)."]}